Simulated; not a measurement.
{"formula": "Cs2MgCd2Te4", "space_group": "C2/m", "property": "Bader charges", "method": {"name": "r²SCAN+rVV10, with Bader's analysis of the density", "program": "our DFT code", "known_error": "In our tests on over 100 crystals, our DFT code's and VASP's mean charges of an element differed by 0.01 e in the median, and by about 0.3 e at most, in perchlorates, where our DFT code's match a calculation with all the electrons."}, "notes": ["Sites are numbered by element in the order of the structure's list, and are given only where an element's atoms differ by 0.05 e or more.", "A Bader charge is not an oxidation state: in a salt it's usually smaller, and in an alloy it also counts how the atoms share the space.", "Our own script averages the atoms' charges, and gives any maximum of the density on a bond between two like atoms of a non-metal or metalloid to those atoms.", "The values leave out spin–orbit coupling.", "The remaining notes are on the crystal's structure and ground state.", "The gap in r²SCAN+rVV10 is typically 20 to 30% too narrow, by our tests.", "With spin–orbit coupling a gap in r²SCAN+rVV10 is usually too narrow, so it needn't be nearer the real one than the gap without."], "values": {"mean_charges_e": {"Cs": 0.76, "Mg": 1.63, "Cd": 0.55, "Te": -1.06}, "charges_of_unlike_sites_e": {"Te1": -0.9, "Te2": -1.23}, "mean_basin_volumes_Å3": {"Cs": 39.1, "Mg": 7.8, "Cd": 22.3, "Te": 48.2}}, "structure": {"cell": {"a": 17.427, "b": 4.454, "c": 8.757, "beta": 107.32}, "sites": [["Cs", "4i", 0.1239, 0, 0.552], ["Mg", "2a", 0, 0, 0], ["Cd", "4i", 0.3298, 0, 0.0251], ["Te", "4i", 0.2047, 0, 0.1879], ["Te", "4i", 0.4882, 0, 0.2182]], "relaxed_in": "r²SCAN+rVV10", "starting_structure": "a calculated one from the Alexandria database"}, "ground_state": {"method": "r²SCAN+rVV10", "program": "our DFT code", "energy_above_hull_meV_per_atom": 38, "magnetic_order": "none"}, "run_times": {"this_property": ["Our DFT code, r²SCAN+rVV10 single point with Bader charges (9 atoms, 135 k-points): 16 s on 16 vCPUs (Intel Xeon)."]}}